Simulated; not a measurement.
{"material": "amorphous Sb₂₂Ge₁₂S₅₃Se₁₃", "nominal_atomic_percent": {"Ge": 12.0, "S": 53.0, "Sb": 22.0, "Se": 13.0}, "how_its_cells_were_made": "A learned potential (a NEP) cooled 6 melts of about 100 atoms (starting temperature 1200 K) at 0.7 K/ps, under 0.3 GPa, and another, PET-MAD, annealed them. VASP, in r²SCAN+rVV10 without spin, then relaxed each glass's atoms and volume at 0 K. The melts were cooled under a load, which was chosen to bring six trial glasses near their measured densities. So fast a quench leaves more disorder than a real glass has, and the composition may really crystallise or unmix.", "cells": 6, "density": {"method": "The volume that VASP's r²SCAN+rVV10 gave after the learned potential's quench.", "known_error": "It was about 4% under the measured density in 32 chalcogenide glasses and films.", "g_per_cm3": 3.7}, "thermal_conductivity": {"method": "Calculated by the harmonic theory of Allen and Feldman, in r²SCAN+rVV10 without spin, by our plane-wave PAW DFT code. That relaxed each cell's atoms again at its volume, to 0.003 eV/Å, and found its force constants by perturbation theory, at 300 eV and Γ. They were interpolated to 4×4×4 wavevectors, with the long-ranged forces of the Born charges. Those forces are left out in cell 4, where the filled and empty levels at that k-point, which may be a defect's, lie within 0.5 eV, and the levels there are smeared by 0.05 eV. A mode's diffusivity sums its couplings to the others by the heat flux, and we gave that sum's delta function a Gaussian's standard deviation of 0.5 to 0.51 meV, which is four spacings of the lower half of the modes. The modes have Bose–Einstein statistics, and the structure is frozen at every temperature. Anharmonicity, the long free paths of sound waves, any electrons' heat and a film's interfaces are left out.", "known_error": "It usually reads low, and it failed its check on changes. For about 35 chalcogenide glasses and films at room temperature, it gave a median of about 0.75 of the measured value, and 0.6 to 1.15 for eight in ten. Most bulk selenides read about 0.7, as did Ge₂Sb₂Te₅, the best-measured film, while one laboratory's films and two Te-rich glasses mostly read high. It followed the changes among bulk Ge–Ga–Se glasses, but among like tellurides it did worse than assuming none. Other temperatures are unchecked, and many such glasses soften or crystallise below 600 K.", "numerical_tests": "In tests on about ten chalcogenide cells, another k-point moved the value at 300 K by up to 4%, and the recommended 500 eV by about 1% at most. Leaving out the Born charges' forces lowered it by 2 to 6%. VASP's force constants, with our own sum, gave 7% more in one cell. Twice the atoms moved GeSe₂'s by −1 ± 3%.", "cautions": ["Some of these results are doubtful; see the notes after them."], "at_300_k_w_per_m_k": 0.162, "its_standard_error_over_the_cells": 0.005, "by_cell_at_300_k_w_per_m_k": {"1": 0.169, "2": 0.165, "3": 0.152, "4": 0.155, "5": 0.152, "6": 0.182}, "thermal_diffusivity_at_300_k_mm2_per_s": 0.121, "by_temperature_w_per_m_k": {"100 K": 0.138, "150 K": 0.151, "200 K": 0.157, "250 K": 0.16, "300 K": 0.162, "400 K": 0.164, "500 K": 0.165, "600 K": 0.166}, "notes_on_the_results": {"cautions": ["In cells 3 and 6, some interpolated modes away from Γ are imaginary, and are left out."]}}, "minimum_thermal_conductivity": {"method": "Cahill and Pohl's formula, for comparison, with the speeds of sound from Voigt's averages of VASP's r²SCAN+rVV10 elastic constants. For those a learned potential proposed how the ions follow a strain.", "known_error": "It reads high. For about 35 chalcogenides, the value at 300 K was a median 1.3 times the measured one, and 1.1 to 2.1 for eight in ten. Such cells' Young's moduli average about 14% under the measured ones, so the speeds are probably a little low.", "longitudinal_and_transverse_speeds_km_per_s": [2.5, 1.36], "at_300_k_w_per_m_k": 0.31, "at_high_temperature_w_per_m_k": 0.31}, "thermodynamics": {"method": "Our harmonic sums over the same r²SCAN+rVV10 modes of our DFT code, at constant volume.", "known_error": "They weren't checked against measurements. They leave out anharmonicity, expansion, the glass transition and the configurational entropy.", "heat_capacity_j_per_g_k": {"100 K": 0.236, "150 K": 0.296, "200 K": 0.33, "250 K": 0.351, "300 K": 0.363, "400 K": 0.377, "500 K": 0.384, "600 K": 0.388}, "vibrational_entropy_at_300_k_j_per_k_and_mole_of_atoms": 35.8, "zero_point_energy_mev_per_atom": 34.8}, "vibrations": {"method": "Our sums over the same harmonic r²SCAN+rVV10 modes and Allen–Feldman diffusivities of our DFT code, with the cells pooled. A participation ratio is 1 where all atoms share a mode's energy equally.", "known_error": "They weren't checked against measurements. In four cells of various glasses, VASP's wavenumbers agreed within about 5 cm⁻¹ (root mean square). So small a cell describes the lowest band poorly, and overstates a localised mode's participation ratio.", "columns": ["per cent of the modes", "their mean diffusivity in mm²/s", "per cent of the conductivity at 300 K", "their mean participation ratio at Γ", "per cent of the infrared intensity at Γ, by the Born charges of cells 1, 2, 3, 5 and 6"], "by_wavenumber_per_cm": {"0 to 50": [12.2, 0.346, 38.3, 0.36, 1.6], "50 to 100": [19.9, 0.176, 31.4, 0.38, 6.1], "100 to 150": [16.9, 0.099, 14.7, 0.32, 8.9], "150 to 200": [11.3, 0.053, 5.2, 0.2, 11.2], "200 to 250": [6.1, 0.031, 1.6, 0.07, 10.5], "250 to 300": [10.1, 0.046, 3.6, 0.11, 23.4], "300 to 350": [9.7, 0.042, 3.0, 0.09, 17.0], "350 to 400": [9.0, 0.029, 1.8, 0.09, 14.9], "400 to 450": [3.9, 0.015, 0.4, 0.05, 5.8], "450 to 500": [0.7, 0.0, 0.0, 0.02, 0.3], "500 to 550": [0.2, 0.0, 0.0, 0.02, 0.1], "550 to 600": [0.1, 0.0, 0.0, 0.02, 0.2]}}, "dielectric_response": {"method": "Perturbation theory in r²SCAN+rVV10 by our DFT code, on one shifted k-point, with the ions' part from the harmonic modes at Γ. One soft mode can dominate that part in a cell, so these are medians over cells 1, 2, 3, 5 and 6.", "known_error": "These weren't checked against measurements, and defect levels in a quenched cell's gap can inflate them. In 99 chalcogenide cells the electronic constant was a median 6% above that of a method in VASP, and the static one 9%. In cells 1 and 3, the program warned that the k-points may be too few for this response.", "electronic_dielectric_constant": 6.67, "static_dielectric_constant": 15.7, "mean_born_charges_e": {"Ge": 2.65, "S": -1.56, "Sb": 2.97, "Se": -1.2}}, "run_times": ["r²SCAN+rVV10 relaxation, perturbation theory with a field and Allen–Feldman sums in our DFT code, 5 runs (100 atoms): 594 to 780 s each on 16 vCPUs (AMD EPYC).", "r²SCAN+rVV10 relaxation, perturbation theory and Allen–Feldman sums in our DFT code (100 atoms): 523 s on 16 vCPUs (AMD EPYC)."]}